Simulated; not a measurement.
{"formula": "TiPtZn", "space_group": "P6_3/mmc", "property": "orbital make-up of the electronic states", "method": {"name": "r²SCAN, with Löwdin's projections of the states", "program": "our DFT code", "known_error": "In our tests on 61 crystals, our DFT code and VASP agreed within 0.05 eV on a centre and 1 point on a share nine times in ten, but another choice of orbitals often changes a share by 10 to 60% of itself, and typically moves a centre by 0.1 eV, or by 0.3 for an early metal's d and 0.7 for a metal's p."}, "notes": ["Our DFT code projects the states on free atoms' orbitals, made orthogonal by Löwdin's method, and our own script averages over energy, so counts and shares are approximate.", "A shell's centre is the mean energy of the middle 80% of its filled states, over all its element's atoms, and its marks are the means around their 10% and 90% points. Its count includes its share of the bonds, so a formally empty shell has one too.", "In our tests against measurement (in arXiv:1505.05245 and arXiv:2007.11150), r²SCAN put the d states of Zn and Cd 1.6 to 3.2 eV too high.", "Energies are from the Fermi level, and states are counted down to −12 eV, or −17 for Ti 3d and Zn 3d. A shell may have gaps between its marks, so its centre is a mean and needn't be a level. Weight in a distant band can pull a mark far out, and the centre too.", "Densities of states are of both spins, and are converged to about 5%, except beside narrow peaks and in dips. Those at the Fermi level are averaged over about 0.1 eV, so beside a steep edge they take in its tail.", "The rest of the states lies in shells that aren't named, such as most elements' outer s, or in no orbital, as between the atoms. Most metals' empty p shells aren't projected on, so their neighbours' counts and shares take in part of that weight.", "These states are calculated without spin–orbit coupling, which would split Pt 5d."], "caution": "The crystal's structure or ground state is in some doubt; see the notes after the results.", "values": {"filled_shells": {"Ti 3d": {"electrons_per_atom": 3.0, "centre_eV": -1.89, "lower_mark_eV": -5.3, "upper_mark_eV": -0.3}, "Pt 5d": {"electrons_per_atom": 9.1, "centre_eV": -3.73, "lower_mark_eV": -5.8, "upper_mark_eV": -2.3}, "Zn 3d": {"electrons_per_atom": 9.9, "centre_eV": -7.42, "lower_mark_eV": -7.7, "upper_mark_eV": -6.5}}, "states_at_the_fermi_level_per_eV_per_atom": 0.43, "mean_states_per_eV_per_atom_in_ranges_from_the_fermi_level": {"−1.5 to 0 eV": 0.63, "−0.3 to 0 eV": 0.53, "0 to 0.3 eV": 0.49, "0 to 1.5 eV": 0.75}, "shares_at_the_fermi_level_percent": {"Ti 3d": 63, "Pt 5d": 16, "Zn 3d": 1, "the rest": 21}, "states_at_the_fermi_level_per_eV_per_atom_of_its_element": {"Ti 3d": 0.82, "Pt 5d": 0.2, "Zn 3d": 0.01}}, "structure": {"cell": {"a": 4.394, "c": 5.316}, "sites": [["Ti", "2a", 0, 0, 0], ["Pt", "2c", "1/3", "2/3", 0.25], ["Zn", "2d", "1/3", "2/3", 0.75]], "relaxed_in": "r²SCAN", "starting_structure": "a calculated one, made by putting other elements into a structure from the Materials Project or the Crystallography Open Database and relaxing it with the learned potential PET-OMat"}, "ground_state": {"method": "r²SCAN", "program": "our DFT code", "energy_above_hull_meV_per_atom": 36, "magnetic_order": "antiferromagnetic"}, "notes_on_the_results": {"notes": ["Within 1.5 eV of the Fermi level the density of states, per eV and atom and averaged over about 0.1 eV, is highest (1.28) at +1.40 eV. Within 1.5 eV of the Fermi level it is lowest (0.38) at the lower end of that range.", "The remaining notes are on the crystal's structure and ground state.", "The crystal lies 36 meV per atom above another structure of this formula, one built by analogy with a form of TiNiZn, in space group Cmcm.", "Only some starts reach its moments, and DFT often gives such a metal moments that the real one lacks, so this one's may not be real.", "In its magnetic order, a distortion shifts atoms by up to 0.02 Å, which is averaged out in the structure that is given."]}, "run_times": {"this_property": ["Our DFT code, r²SCAN single point with density of states (12 atoms, 9×9×9 k-mesh, 17×17×17 k-mesh for the density of states, spin-polarised): 4.8 min on 16 vCPUs (AMD EPYC)."]}}